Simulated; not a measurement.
{"formula": "LaMg9Pt2", "space_group": "I4_1/amd", "property": "Bader charges", "method": {"name": "r²SCAN, with Bader's analysis of the density", "program": "our DFT code", "known_error": "In our tests on over 100 crystals, our DFT code's and VASP's mean charges of an element differed by 0.01 e in the median, and by about 0.3 e at most, in perchlorates, where our DFT code's match a calculation with all the electrons."}, "notes": ["A Bader charge is not an oxidation state: in a salt it's usually smaller, and in an alloy it also counts how the atoms share the space.", "Our own script averages the atoms' charges, and gives any maximum of the density on a bond between two like atoms of a non-metal or metalloid to those atoms.", "Electrons between the atoms, as in an electride, count as an atom's unless the density has a maximum there.", "The values leave out spin–orbit coupling."], "caution": "Some of these results are doubtful; see the notes after them.", "structure": {"origin_choice": 2, "cell": {"a": 11.637, "c": 7.535}, "sites": [["La", "4a", 0, 0.75, 0.125], ["Mg", "4b", 0, 0.25, 0.375], ["Mg", "32i", 0.1225, 0.0521, 0.1935], ["Pt", "8d", 0, 0, 0.5]], "relaxed_in": "r²SCAN", "starting_structure": "a calculated one from the Alexandria database"}, "values": {"mean_charges_e": {"La": 1.2, "Mg": null, "Pt": -4.93}, "mean_basin_volumes_Å3": {"La": 29.8, "Mg": 11.2, "Pt": 57.3}, "electrons_outside_the_atoms_per_formula_unit": null}, "ground_state": {"method": "r²SCAN", "program": "our DFT code", "energy_above_hull_meV_per_atom": 44, "magnetic_order": "none"}, "notes_on_the_results": {"notes": ["The density has maxima away from the nuclei, whose 1.01 electrons per formula unit belong to no atom.", "Some are so faint that a small change of the density could remove them. Mg has +1.08 e with them and about +0.96 without, so its charge is not settled.", "The basins leave out 4% of the cell, where the density is under 0.001 electrons per bohr³ or belongs to no atom."]}, "run_times": {"this_property": ["Our DFT code, r²SCAN single point with Bader charges (24 atoms, 180 k-points): 33 s on 16 vCPUs (Intel Xeon)."]}}